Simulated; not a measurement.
{"formula": "Pd3Te2", "space_group": "Cmcm", "property": "surface energy and work function", "of": {"face": "(1 3 0)", "termination": "Pd, with Te at 0.49 Å beneath it as cut"}, "method": {"name": "r²SCAN on a slab", "program": "dft", "known_error": "In our r²SCAN tests, work functions were 0.2 eV too low on average and up to 0.7 (37 faces of 16 crystals), and five elements' mean surface energies within 21% of measurement; compounds' are untested."}, "notes": ["The surface stress is rough: in our test on one face of a metal, it went from 0.8 to 1.9 N/m with the mesh and the thickness.", "The cut breaks 17.4 Pd–Te (2.72 to 2.90 Å) and 8.7 Pd–Pd (2.90 to 3.18 Å) bonds per nm², for the two new faces together.", "The slab is bare and stoichiometric. A learned potential (PET-OMat) chose its cut and starting positions, from which r²SCAN relaxed it. A reconstruction may have been missed, and no other thickness was tried.", "The values leave out spin–orbit coupling.", "The remaining notes are on the crystal's structure and ground state.", "A real form can lie above another if it is made at high pressure or temperature. DFT can also misrank two forms, as r²SCAN puts rutile above anatase, and hcp Co above bcc."], "caution": "Some of these results are doubtful; see the notes after them.", "structure": {"cell": {"a": 3.903, "b": 12.818, "c": 7.932}, "sites": [["Pd", "4c", 0, 0.4655, 0.25], ["Pd", "8f", 0, 0.3381, 0.5688], ["Te", "4a", 0, 0, 0], ["Te", "4c", 0, 0.2578, 0.25]], "relaxed_in": "r²SCAN", "starting_structure": "a calculated one from the Materials Project", "slab": {"atoms": 40, "thickness_A": 11.5, "surface_cell": {"a": 7.93, "b": 8.68, "gamma": 90.0}}}, "values": {"surface_energy_J_per_m2": 0.53, "work_function_eV": 4.76, "tensile_surface_stress_averaged_over_directions_N_per_m": 0.9, "outer_atoms_move_out_from_slab_middle_A": {"Pd": -1.05}}, "ground_state": {"method": "r²SCAN", "program": "dft", "energy_above_hull_meV_per_atom": 63, "magnetic_order": "none"}, "notes_on_the_results": {"notes": ["Relaxing forms new Pd–Pd bonds of 2.83 Å in place of severed ones.", "It moves Pd atoms by up to 1.1 Å, so the values are of a face that has rearranged, and may no longer end as it was cut.", "The remaining notes are on the crystal's structure and ground state.", "The crystal lies 63 meV per atom above another structure of this formula, one from OQMD in space group R32."]}, "run_times": {"this_property": ["The learned potential PET-OMat, first guess at the structure, which DFT may not use (10 atoms): 7 s on 4 vCPUs (Intel Xeon).", "The learned potential PET-OMat, screening and relaxations of candidate slabs, 4 runs (at most 112 atoms): from 28 s (1 face) to 7.8 min (13 faces) on 16 vCPUs, summing to 11 min.", "r²SCAN relaxation in a fixed cell, 4 runs (cell with vacuum): from 3.9 min (40 atoms, 25 k-points, 5 steps) to 15 min (40 atoms, 30 k-points, 9 steps) on 16 vCPUs (AMD EPYC), summing to 30 min.", "r²SCAN single point, 7 runs: from 30 s (10 atoms, 1,127 k-points) to 4.5 min (40 atoms, 63 k-points, cell with vacuum) on 16 vCPUs, summing to 17 min.", "Together these used 15 vCPU-hours.", "These runs were for 4 cuts of its faces together."]}}